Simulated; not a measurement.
{"material": "amorphous SiO₂/largely crystalline HfO₂ with an oxide layer of 75% Mg and 25% Sc", "family": "dipole layers between amorphous silica and largely crystalline hafnia", "design": {"dopant": "Mg", "codopant": "Sc", "share": 25}, "added_cations_1e14_per_cm2": {"Mg": 5.44, "Sc": 1.81}, "method": "Learned potentials made this structure. NEP89 quenched the two films, and PET-MAD relaxed them, and then, with every mass set to 25 u, melted the middle of the stack at 5000 K, held it at 3200 K for 4.5 ps, cooled it to 1400 K in 9 ps and then to 100 K, and relaxed it. r²SCAN at 500 eV (PAW, Γ point, dipole correction) then relaxed it for up to 12 steps, towards 0.12 eV/Å. Atoms tagged 0 stayed where the potentials put them, and those tagged 2 moved as one body. The undoped stacks' and crystalline oxides' values were calculated beforehand in the DFT code, with the same PAW files. A threshold shift is the vacuum step of a blank, which is the same stack with a layer of HfO₂, less this stack's.", "check_against_measurements": "This method missed its check: for six elements, differences between mean shifts were 0.32 V off, where 0.25 was allowed and predicting no change gives 0.44. That supports a large change's direction, and not its size. The other quantities are unchecked. Measured with Sc alone, in other stacks: −0.05 V for a whole film of its oxide, with fixed charge taken out (Adachi et al., ECS Transactions 11(4), 157, 2007).", "limits": "There is no silicon channel, gate metal or fixed charge, and the layer was put at the interface by hand. The potentials have no explicit long-range electrostatics. PET-MAD's energies favour large dipoles more than r²SCAN's do, so it probably exaggerates differences between layers. The slab's free faces can set its gap. The melt's height is fixed by an assumed volume for each oxide, which the added thickness mostly repeats.", "note": "This is one small glass. Its step scatters from glass to glass by 0.6 to 1.2 V, depending on the layer, so only the mean of many is a prediction. A state's shares are as the DFT code divides it among the atoms, and another division would give other shares.", "zero_of_the_shifts": "The blank only adds HfO₂ to HfO₂, which should shift nothing, yet its vacuum step lies 0.26 ± 0.05 V from that of the stack with no layer, for an unknown cause. So the zero of these shifts is unsure by about that much, and those from the blank were mostly more negative than the measured ones.", "threshold_shift_of_all_cells_V": {"mean": -0.385, "standard_error": 0.079, "cells": 128, "mean_from_the_stack_with_no_layer": -0.121}, "r2SCAN": {"vacuum_step_hafnia_less_silica_eV": -1.341, "slab_gap_eV": 4.36, "highest_filled_state_shares": {"O": 0.94, "Si": 0.04, "Hf": 0.0, "Mg": 0.02, "Sc": 0.0}, "lowest_empty_state_shares": {"O": 0.36, "Si": 0.01, "Hf": 0.23, "Mg": 0.03, "Sc": 0.36}, "threshold_shift_V": -0.484, "largest_force_left_eV_per_angstrom": 0.113, "dopants": {"Mg": {"effective_coordination_number": 4.11, "oxygen_bond_angstrom": 2.024, "share_of_its_oxygens_on_Si": 0.35, "share_of_its_oxygens_on_Hf": 0.6}, "Sc": {"effective_coordination_number": 4.62, "oxygen_bond_angstrom": 2.109, "share_of_its_oxygens_on_Si": 0.3, "share_of_its_oxygens_on_Hf": 0.7}}, "Si_O_Si_bridges": 43, "oxygens_on_one_Si": 10, "O_O_bonds": 0}, "structure_from_the_learned_potentials": {"cell_angstrom": [10.5, 10.5, 28.0], "elements": "O Si O O O O O O Si Si O O O Si O O O Si O O Si O O O Si Si O Si Si Si Si O O O O O O Si Si O Si O Si O O O O O Si Si O O O Si O O O Si O O Si O Si O O Si Si O O O O O Hf O O O Hf O O O O O O O O O Hf O Hf O O O O O O O Hf O O O O O Hf O Hf O O O Hf O Hf Hf Hf O O O Hf O Hf Hf O O O Hf Hf O Hf O Hf O O Hf O O O Hf O Hf Hf Hf O Hf O O O Mg Mg Mg O Mg O O Sc O O O Mg O O Mg Sc", "tags": "11000011000111110101000110110001100010001001010111000100100101010110100021211122221122221212212211122111121222221212111121122122212211111212211111111111111111111", "positions_angstrom": [[8.485, 4.608, 12.319], [0.779, 1.195, 9.214], [7.84, 9.416, 5.563], [8.157, 5.403, 7.352], [1.144, 0.239, 5.81], [3.814, 4.537, 5.55], [6.575, 8.844, 10.278], [6.667, 0.889, 9.638], [5.002, 1.686, 6.085], [2.759, 5.348, 6.513], [5.724, 2.92, 5.34], [3.784, 0.932, 12.027], [4.354, 10.083, 9.755], [3.228, 10.386, 10.87], [7.636, 6.472, 10.626], [6.031, 7.269, 12.475], [7.448, 3.324, 8.861], [8.893, 5.558, 11.077], [1.737, 1.59, 7.932], [2.944, 9.063, 11.856], [8.158, 5.497, 5.725], [0.932, 2.723, 5.612], [3.029, 6.828, 5.932], [9.422, 4.838, 9.738], [9.857, 8.129, 11.576], [9.995, 9.21, 8.615], [9.826, 8.589, 10.058], [1.733, 6.534, 14.3], [6.322, 9.556, 6.129], [4.019, 7.942, 6.547], [8.679, 4.283, 8.403], [4.967, 5.549, 9.972], [10.132, 6.521, 11.556], [1.177, 5.092, 6.412], [6.14, 9.698, 7.747], [0.122, 8.522, 5.567], [2.379, 5.794, 15.564], [4.744, 5.787, 8.409], [5.435, 4.437, 5.794], [9.903, 0.354, 8.665], [4.527, 4.212, 10.872], [5.652, 0.36, 5.469], [0.051, 3.935, 6.19], [5.072, 4.573, 12.363], [9.838, 3.474, 7.584], [5.187, 2.972, 10.073], [8.956, 8.503, 7.603], [1.829, 0.278, 10.168], [1.859, 9.189, 13.071], [6.196, 2.309, 9.007], [4.578, 7.365, 7.984], [5.369, 8.294, 5.715], [9.338, 4.465, 5.236], [7.052, 7.803, 11.395], [8.583, 6.984, 5.325], [2.973, 9.179, 6.456], [0.282, 2.38, 10.103], [1.333, 9.26, 6.414], [5.412, 1.902, 7.631], [3.691, 2.325, 14.293], [9.041, 8.372, 5.981], [2.111, 8.155, 14.284], [1.845, 1.586, 6.312], [8.379, 8.366, 12.232], [5.596, 4.886, 7.356], [3.576, 0.815, 13.66], [5.929, 9.98, 9.328], [3.397, 1.702, 5.903], [0.414, 8.952, 12.425], [3.217, 5.222, 8.096], [0.969, 8.95, 7.97], [6.674, 5.241, 5.095], [6.465, 7.767, 22.478], [1.211, 9.724, 18.957], [10.421, 6.028, 22.852], [5.26, 5.899, 14.701], [10.473, 0.702, 15.329], [9.122, 2.466, 19.26], [2.363, 9.524, 22.899], [5.168, 9.516, 22.848], [2.682, 4.269, 21.075], [10.462, 4.28, 20.888], [3.972, 9.661, 19.259], [4.163, 4.053, 17.152], [2.364, 6.018, 22.893], [7.937, 0.77, 21.087], [6.463, 0.767, 22.475], [7.609, 9.52, 22.905], [10.276, 4.174, 18.714], [10.468, 0.771, 20.892], [4.258, 8.206, 16.967], [10.413, 2.531, 22.842], [2.687, 0.769, 21.084], [9.089, 4.142, 17.12], [5.218, 7.761, 20.89], [7.94, 7.774, 21.094], [5.755, 9.621, 16.069], [1.617, 4.873, 18.15], [6.295, 9.664, 18.049], [5.211, 4.266, 20.882], [2.357, 2.523, 22.894], [6.338, 5.887, 17.984], [5.348, 0.768, 18.8], [0.106, 6.408, 14.366], [10.387, 0.761, 18.776], [10.47, 7.785, 20.899], [4.081, 2.528, 19.299], [7.934, 4.275, 21.082], [3.802, 6.018, 21.365], [7.604, 2.52, 22.893], [9.052, 6.024, 21.378], [1.214, 4.272, 22.472], [2.942, 6.129, 17.415], [5.217, 0.763, 20.887], [9.564, 7.679, 16.94], [5.166, 6.012, 22.844], [2.709, 9.555, 17.621], [0.998, 2.38, 18.438], [10.382, 7.934, 18.747], [6.637, 5.799, 15.973], [5.162, 2.519, 22.841], [9.63, 9.605, 14.694], [8.134, 5.858, 14.637], [1.22, 7.774, 22.482], [1.214, 0.773, 22.476], [9.599, 6.07, 19.255], [3.803, 9.52, 21.37], [7.609, 6.017, 22.903], [9.047, 2.524, 21.368], [7.03, 8.094, 15.634], [10.419, 9.532, 22.863], [3.798, 2.52, 21.364], [4.068, 5.974, 19.174], [9.333, 0.855, 16.994], [6.442, 2.517, 18.182], [8.082, 2.49, 16.708], [1.461, 0.215, 16.507], [6.46, 4.268, 22.47], [9.046, 7.752, 15.132], [9.056, 9.524, 21.382], [2.688, 7.772, 21.087], [5.399, 4.276, 18.771], [9.212, 9.5, 19.267], [4.192, 0.722, 17.115], [6.586, 1.022, 15.9], [4.388, 6.53, 13.066], [2.663, 3.135, 18.126], [5.344, 7.867, 18.804], [4.515, 10.276, 14.467], [2.896, 3.962, 13.174], [1.754, 7.668, 17.762], [0.858, 3.774, 13.072], [5.067, 2.406, 15.912], [2.973, 3.912, 11.129], [6.652, 3.716, 15.76], [1.958, 0.218, 13.719], [6.738, 5.356, 13.116], [2.562, 5.959, 13.043], [9.439, 2.472, 14.958], [1.071, 3.703, 11.097], [9.778, 4.328, 13.997]]}, "structure_after_r2SCAN": {"cell_angstrom": [10.5, 10.5, 28.0], "elements": "O Si O O O O O O Si Si O O O Si O O O Si O O Si O O O Si Si O Si Si Si Si O O O O O O Si Si O Si O Si O O O O O Si Si O O O Si O O O Si O O Si O Si O O Si Si O O O O O Hf O O O Hf O O O O O O O O O Hf O Hf O O O O O O O Hf O O O O O Hf O Hf O O O Hf O Hf Hf Hf O O O Hf O Hf Hf O O O Hf Hf O Hf O Hf O O Hf O O O Hf O Hf Hf Hf O Hf O O O Mg Mg Mg O Mg O O Sc O O O Mg O O Mg Sc", "tags": "11000011000111110101000110110001100010001001010111000100100101010110100021211122221122221212212211122111121222221212111121122122212211111212211111111111111111111", "positions_angstrom": [[8.31, 4.73, 12.264], [0.767, 1.202, 9.21], [7.84, 9.416, 5.563], [8.157, 5.403, 7.352], [1.144, 0.239, 5.81], [3.814, 4.537, 5.55], [6.623, 8.948, 10.26], [6.632, 0.948, 9.656], [5.002, 1.686, 6.085], [2.759, 5.348, 6.513], [5.724, 2.92, 5.34], [3.743, 1.08, 11.888], [4.342, 10.098, 9.716], [3.218, 10.442, 10.817], [7.66, 6.584, 10.466], [5.994, 7.287, 12.329], [7.448, 3.324, 8.861], [8.82, 5.614, 11.021], [1.737, 1.59, 7.932], [2.973, 9.152, 11.861], [8.158, 5.497, 5.725], [0.932, 2.723, 5.612], [3.029, 6.828, 5.932], [9.415, 4.827, 9.748], [9.86, 8.127, 11.562], [9.995, 9.21, 8.615], [9.814, 8.584, 10.049], [1.596, 6.779, 14.197], [6.322, 9.556, 6.129], [4.019, 7.942, 6.547], [8.679, 4.283, 8.403], [4.955, 5.587, 9.974], [10.095, 6.516, 11.526], [1.177, 5.092, 6.412], [6.14, 9.698, 7.747], [0.122, 8.522, 5.567], [2.149, 5.95, 15.446], [4.744, 5.787, 8.409], [5.435, 4.437, 5.794], [9.903, 0.354, 8.665], [4.429, 4.267, 10.85], [5.652, 0.36, 5.469], [0.051, 3.935, 6.19], [4.9, 4.656, 12.361], [9.838, 3.474, 7.584], [5.127, 3.038, 10.05], [8.956, 8.503, 7.603], [1.796, 0.248, 10.131], [1.831, 9.352, 13.021], [6.159, 2.356, 9.013], [4.578, 7.365, 7.984], [5.369, 8.294, 5.715], [9.338, 4.465, 5.236], [7.059, 7.848, 11.319], [8.583, 6.984, 5.325], [2.973, 9.179, 6.456], [0.277, 2.386, 10.097], [1.333, 9.26, 6.414], [5.412, 1.902, 7.631], [3.526, 2.556, 14.129], [9.041, 8.372, 5.981], [2.048, 8.38, 14.292], [1.845, 1.586, 6.312], [8.374, 8.361, 12.227], [5.596, 4.886, 7.356], [3.453, 1.045, 13.507], [5.921, 10.038, 9.312], [3.397, 1.702, 5.903], [0.418, 8.976, 12.372], [3.217, 5.222, 8.096], [0.969, 8.95, 7.97], [6.674, 5.241, 5.095], [6.25, 8.178, 22.295], [0.992, 10.15, 18.714], [10.206, 6.44, 22.668], [5.026, 6.247, 14.608], [10.231, 1.034, 15.142], [8.898, 2.882, 19.065], [2.148, 9.936, 22.715], [4.953, 9.927, 22.664], [2.467, 4.68, 20.891], [10.247, 4.691, 20.705], [3.742, 10.076, 19.071], [3.969, 4.418, 16.973], [2.149, 6.43, 22.709], [7.723, 1.181, 20.904], [6.249, 1.179, 22.291], [7.395, 9.932, 22.721], [10.068, 4.584, 18.516], [10.254, 1.183, 20.708], [4.094, 8.596, 16.803], [10.199, 2.943, 22.659], [2.473, 1.181, 20.9], [8.949, 4.519, 16.877], [5.004, 8.173, 20.706], [7.725, 8.185, 20.91], [5.609, 9.966, 15.926], [1.431, 5.26, 18.027], [6.1, 10.067, 17.909], [4.996, 4.677, 20.699], [2.143, 2.935, 22.71], [6.168, 6.217, 17.819], [5.118, 1.17, 18.618], [-0.036, 6.727, 14.236], [10.138, 1.164, 18.602], [10.255, 8.197, 20.715], [3.854, 2.929, 19.12], [7.719, 4.687, 20.898], [3.587, 6.43, 21.182], [7.39, 2.932, 22.71], [8.837, 6.436, 21.194], [0.999, 4.684, 22.288], [2.743, 6.499, 17.249], [5.002, 1.174, 20.704], [9.409, 8.079, 16.724], [4.952, 6.423, 22.66], [2.506, 9.95, 17.401], [0.762, 2.763, 18.193], [10.179, 8.334, 18.544], [6.457, 6.23, 15.819], [4.948, 2.931, 22.657], [9.414, 9.946, 14.462], [7.973, 6.169, 14.497], [1.005, 8.185, 22.298], [1.0, 1.184, 22.293], [9.385, 6.475, 19.064], [3.588, 9.931, 21.187], [7.395, 6.428, 22.719], [8.833, 2.936, 21.185], [6.865, 8.415, 15.483], [10.205, 9.944, 22.679], [3.583, 2.931, 21.18], [3.872, 6.38, 18.988], [9.118, 1.206, 16.809], [6.215, 2.907, 17.975], [7.886, 2.874, 16.516], [1.286, 0.57, 16.227], [6.245, 4.68, 22.287], [8.887, 8.076, 14.906], [8.841, 9.936, 21.199], [2.474, 8.183, 20.903], [5.18, 4.652, 18.598], [9.001, 9.893, 19.083], [3.987, 1.124, 16.934], [6.39, 1.394, 15.735], [4.252, 6.789, 12.897], [2.444, 3.499, 17.902], [5.116, 8.288, 18.647], [4.387, 10.52, 14.332], [2.746, 4.221, 13.089], [1.57, 8.051, 17.59], [0.71, 4.018, 12.999], [4.888, 2.786, 15.744], [2.854, 4.042, 11.044], [6.482, 4.089, 15.524], [1.866, 0.418, 13.524], [6.566, 5.409, 13.097], [2.418, 6.229, 12.924], [9.196, 2.796, 14.784], [0.942, 3.824, 11.029], [9.634, 4.634, 13.928]]}, "run_times": ["melt and quench of 2 cells with the learned potential PET-MAD, 64 runs (161 atoms): 1,972 to 5,791 s each on 4 vCPUs (AMD EPYC, Intel Xeon).", "r²SCAN relaxation, 128 runs (161 atoms): 85 to 767 s each on 16 vCPUs (AMD EPYC, Intel Xeon).", "HSE06 single point, 4 runs (161 atoms): 411 to 1,130 s each on 16 vCPUs (AMD EPYC, Intel Xeon)."]}